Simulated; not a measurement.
{"title": "A matched pair for the selective deposition of Al₂O₃: AlEt₃, with BuSH as the inhibitor, on W(110) and on SiO₂", "precursor": "AlEt₃ [triethylaluminium]", "inhibitor": "BuSH [butanethiol]", "co-reactant": "H₂O [water]", "series": ["Selective deposition: AlEt₃ [triethylaluminium], after BuSH [butanethiol], on two surfaces. The first is each member in turn, and the second is amorphous SiO₂ with 4.1 OH per nm²", "Selective deposition: each precursor, after BuSH [butanethiol], on two surfaces. The first is bare W(110), and the second is amorphous SiO₂ with 4.1 OH per nm²"], "method": "Plane-wave PAW DFT, on periodic slabs. Learned potentials quenched any glass and proposed the poses and paths, and r²SCAN+rVV10 refined the lowest, so it gives the structures, bond lengths and charges. The other functionals' energies are single points on those structures, with hybrids only where the slab has a gap. A lower pose or path may exist, and only a few sorts of first reaction were searched. On a layer those were up to three sorts at what is left of the surface, and one attack on the inhibitor.", "known_errors": "Such calculations failed our test of whether they predict a measured selectivity. A kinetic rule, which we fixed beforehand, turned their energies into a call of growth on one surface, on the other, or with no selectivity. It was right for 22 of 50 published cases (44%), where always saying “no selectivity” is right for 25. Of the 25 selective cases it got 6 and had 3 backwards, and it called 9 of the other 25 selective. Where all the functionals agreed it was right for 19 of 38. On 24 further cases it got 11, as does that same guess. This tests the slabs, the energies and that rule together, and says nothing of any one energy's accuracy. The simpler comparisons of rates that are given here weren't tested themselves, and neither they nor the methods' agreement should be read as a forecast of whether or where a film grows. Each surface is one small, ideal patch, which is taken to stay as it is. A rate is that of the most reactive site that was found, however scarce, so a face with few such sites can seem as reactive as one with many. Steps, grain boundaries, dirt, later reactions, the precursor's decomposition in the gas and the growth of nuclei are left out, so a ratio of first steps' rates isn't a film's selectivity. This method's transition states missed our check against measurements: r²SCAN+rVV10 put 18 of 19, mostly of small molecules on silicon and metals, lower against the gas than experiments do, and was off by 0.38 eV on average (76% of their mean size, or 3.7 decades in a rate at 250 °C), and rev-vdW-DF2 by 0.30 eV (59%). A second check judged r²SCAN+rVV10's mean errors by pass marks that we fixed beforehand. Its measurements are mostly of small molecules, and its desorptions mostly of weakly bound ones, near 200 K. The 55 free-energy barriers to desorption from metals were 22% off, mostly too high, which passes, but is no better than guessing one value for all (rev-vdW-DF2 was 30% off, mostly too low, and misses). Without Au and Ag r²SCAN+rVV10's error is 32%, which would miss. The 31 on bare oxides and graphite were 18% off, which passes (rev-vdW-DF2 was 29% off, and misses). The 20 prefactors of desorption were 1.5 decades off, mostly too high, which only just passes, but is no better than guessing one value for all. The 16 free-energy barriers to a first reaction on metals were 26% off, mostly too low, which misses (rev-vdW-DF2 was 26% off, mostly too low, and misses). The 14 free-energy barriers to a layer's decomposition on metals were 51% off, mostly too high, which misses, and is no better than guessing one value for all (rev-vdW-DF2 was 50% off, and misses). The worst was four times too high, in a perfect layer that left its fragments no free site, and 3 more layers gave no value. The 10 chances that a precursor reacts at a collision were 4.2 decades off, too high in 8, which misses, and is no better than guessing one value for all (rev-vdW-DF2 was 4.0 decades off, too high in 8, and misses). About half of those references are our estimates from the dose that saturates a face, whereas the calculation is for its best site. The 12 chances that H₂ or CH₄ reacts at a collision with a metal were 1.6 decades off, too high in 12, which passes (rev-vdW-DF2 was 1.0 decades off, too high in 10, and passes). The 43 full layers' densities were 27% off, which misses. On metals the outcome was right for 42 of 43 molecules that react on heating, and 18 of 27 that leave whole, which misses. Another 5 of its slowest cases hadn't ended. No rate was checked for a precursor of Mo, Ru or Hf, on a native oxide, or for any precursor on a layer. The SiO₂ slab isn't in its lowest form. The values here count from the slab as it was prepared, unless they say otherwise.", "definitions": "Energies are electronic ones, in eV, with no zero-point term. A binding energy, a top and a reaction energy count from the surface and the molecule apart, and are negative where they lie lower. A reaction's top is its highest saddle, or what stands in for one, and its products may lie higher still. Its barrier is that top above the whole molecule's bound state, as it's given. No barrier was searched between that state and the gas or a path's start, so the desorption barrier is taken as the binding's size. A reaction's values are those of the site where its path was followed, and its product may lie lower at another. A table of the fastest reaction's rates takes each method's own fastest at each temperature. But on a layer each reaction's way in from the gas was followed too, and gives the top where it's the harder step. A layer's loss counts from the intact layer, with any co-reactant apart. It's that of one of the better-held molecules, so a weaker one may go sooner, and the last ones later. A method that has no value for it is given r²SCAN+rVV10's in the fates. Those and the uptakes are a freshly dosed layer's, before any co-reactant. A star marks what is bound to the surface, and ·H a molecule or ligand that has taken up a hydrogen.", "rates": {"about": "Rates are by transition-state theory, from each named method's energies on r²SCAN+rVV10's structures, with a value for each temperature. The spread is the range of the methods' logarithms. rev-vdW-DF2 and optB88-vdW are close kin, so their agreement shows little. Gases are ideal, with their translation, rigid rotation, symmetry number and spin. Calculated vibrations are r²SCAN+rVV10's harmonic ones, of the whole molecule and of the surface's light atoms that it engages. A small imaginary one counts as real, and any under 50 cm⁻¹ is raised to that. Estimated vibrations come from a rule of ours, which turns a gas's rigid motions into soft vibrations and is fitted to calculated ones, so their prefactors are only typical ones. On 919 calculated states, most of them outside that fit, it misses the free energy's thermal part by 12% on average (about 13-fold in a rate at 280 °C), and by far more with bulky ligands, so it's shifted to match a like calculated state where there is one. For a bulky precursor that is bonded or reacting on an insulator's layer, that shift instead comes from fits of ours to how tightly its structure is held, made on about 4,000 calculated states. With each face left out in turn, they miss those states' thermal part by 5% on average (about threefold in a rate at 250 °C). They're less sure in the most crowded states, and at a top that is no saddle. On a conductor's layer the same fits are used, and are less sure, since they were made on insulators. They're corrected there by half of their mean miss on the clean face, for that precursor or else for others. Every site is taken to cover 0.2 nm², to match the calculated one, to ignore its neighbours and to trap each molecule that strikes it while it's empty. Desorption follows from that by detailed balance. “At once” marks a constant over kT/h, about 10¹³ s⁻¹, where this theory fails and no spread is given. A reaction's rate is how fast an unreacted site is converted for good, if that were its only reaction. A product can fall back until its by-product leaves, or until a further step uses it up, which is assumed to take a second. Only the time that a site spends unreacted is counted, so a rate can exceed that step's. A reaction with no barrier, whose product lies below the bound molecule, is taken straight from the gas, with no wait as that molecule, so its rate is an upper limit. A layer's group that leaves as a molecule counts as lost only once it's in the gas. An H atom that splits off an arriving molecule on a metal is assumed not to return. The rate includes the wait for a molecule, so it can't exceed the collisions, and methods that all reach that limit may still differ on the barrier. Tunnelling, other conformers and a weakly bound molecule's free gliding are left out, so the spread isn't the whole error. These are single steps on an ideal face, and not rates of growth.", "celsius": [150, 250, 350], "pressures_Pa": {"precursor": 10, "inhibitor": 100, "co-reactant": 100}}, "surfaces": {"W(110)": {"is": "bare W(110)", "work_function_eV": {"r²SCAN+rVV10": 4.99}}, "SiO₂": {"is": "amorphous SiO₂ with 4.1 OH per nm²", "note": "This is one patch of 1.5 nm² of one glass, whose sites differ from each other and from other patches'. It has strained small rings, and hollows about 5 Å deep.", "slab's_band_edges_from_the_vacuum_eV": {"r²SCAN+rVV10": {"highest_filled": -8.15, "lowest_empty": -1.93}, "HSE06-D3(BJ)": {"highest_filled": -9.09, "lowest_empty": -1.75}}}}, "precursor_on_the_clean_surfaces": {"W(110)": {"cell": "1.13 nm², 64 atoms before the gas, 3×3 k-points and 510 eV", "whole_molecule": {"held_by": "3 bonds between its Al and the face's W and 2 bonds between its C and the face's W", "shortest_distances_Å": {"its Al to the face's W": 2.63, "its C to the face's W": 2.44}, "its_most_stretched_bond": "Al–C, by 10%", "bader_charge_of_the_bound_molecule_e": 0.04, "binding_energy_eV": {"r²SCAN+rVV10": -2.74, "rev-vdW-DF2": -2.25, "optB88-vdW": -2.13, "spread": "0.61 eV (22%)"}, "vibrations": "calculated", "desorption": {"log10_prefactor_per_second_at_250_C": 20.1, "log10_rate_constant_per_second": {"r²SCAN+rVV10": [-12.6, -6.3, -2.1], "rev-vdW-DF2": [-6.8, -1.6, 1.8], "optB88-vdW": [-5.3, -0.4, 2.8], "spread": [7.3, 5.9, 4.9]}}}, "fastest_reaction_by_r²SCAN+rVV10_at_250_C": {"equation": "AlEt₃ → C₆H₁₄Al* + H*, by C–H scission", "doubts": ["Some of these results are doubtful; see the notes after them."], "sort": "scission of one of its C–H bonds", "lengths_at_its_top_Å": {"C–H, parting": 1.61}, "bader_charge_of_the_gas's_atoms_at_its_end_e": -0.88, "reaction_energy_eV": {"r²SCAN+rVV10": -3.72, "rev-vdW-DF2": -3.15, "optB88-vdW": -2.92, "spread": "0.80 eV (22%)"}, "vibrations": "calculated and estimated", "log10_prefactor_per_second_at_250_C": 12.7, "notes_on_the_results": {"doubts": ["Another proposed path, which might be lower, came to nothing in DFT.", "Its reaction energy is that of a lower form of the product, to which no way was calculated."]}}, "other_reactions": [{"equation": "AlEt₃ → AlEt₂* + Et*", "doubts": ["Some of these results are doubtful; see the notes after them."], "r²SCAN+rVV10": {"reaction_energy_eV": -3.36}, "notes_on_the_results": {"doubts": ["Another proposed path, which might be lower, came to nothing in DFT.", "Its saddle is very loose, or another motion's."]}}]}, "SiO₂": {"whole_molecule": {"held_by": "1 bond between its Al and the face's O", "shortest_distances_Å": {"its Al to the face's O": 1.97}, "bader_charge_of_the_bound_molecule_e": 0.06, "binding_energy_eV": {"r²SCAN+rVV10": -1.25, "rev-vdW-DF2": -1.03, "optB88-vdW": -1.23, "HSE06-D3(BJ)": -1.24, "ωB97M-V": -1.19, "spread": "0.22 eV (18%)"}, "vibrations": "calculated", "desorption": {"log10_prefactor_per_second_at_250_C": 19.8, "log10_rate_constant_per_second": {"r²SCAN+rVV10": [6.0, 8.6, 10.4], "rev-vdW-DF2": [8.5, 10.7, 12.1], "optB88-vdW": [6.2, 8.8, 10.6], "HSE06-D3(BJ)": [6.1, 8.7, 10.5], "ωB97M-V": [6.7, 9.2, 10.9], "spread": [2.5, 2.1, 1.7]}}}, "fastest_reaction_by_r²SCAN+rVV10_at_250_C": {"equation": "O–H* + AlEt₃ → O–AlEt₂* + C₂H₆", "sort": "exchange of its Et with the face's O–H", "lengths_at_its_top_Å": {"O–H, parting": 1.13, "Al–C, parting": 2.09, "H–C, forming": 1.54, "Al–O, forming": 2.93}, "reaction_energy_with_the_by_product_in_the_gas_eV": {"r²SCAN+rVV10": -2.68, "rev-vdW-DF2": -2.56, "optB88-vdW": -2.77, "HSE06-D3(BJ)": -2.71, "ωB97M-V": -2.66, "spread": "0.21 eV (8%)"}, "the_same_with_the_product_settled_to_a_lower_form_which_the_rates_do_not_use_eV": {"r²SCAN+rVV10": -2.95, "rev-vdW-DF2": -2.71, "optB88-vdW": -2.92, "HSE06-D3(BJ)": -2.88, "ωB97M-V": -2.91, "spread": "0.24 eV (8%)"}, "desorption_barrier_of_the_by_product_eV": {"r²SCAN+rVV10": 0.27, "rev-vdW-DF2": 0.23, "optB88-vdW": 0.3, "HSE06-D3(BJ)": 0.27, "ωB97M-V": 0.26, "spread": "0.07 eV (26%)"}, "vibrations": "calculated", "log10_prefactor_per_second_at_250_C": 13.3}}}, "inhibitor_on_the_clean_surfaces": {"W(110)": {"cell": "1.13 nm², 64 atoms before the gas, 3×3 k-points and 510 eV", "whole_molecule": {"held_by": "2 bonds between its S and the face's W", "shortest_distances_Å": {"its S to the face's W": 2.42}, "bader_charge_of_the_bound_molecule_e": -0.22, "binding_energy_eV": {"r²SCAN+rVV10": -2.16, "rev-vdW-DF2": -1.87, "optB88-vdW": -1.83, "spread": "0.33 eV (15%)"}, "vibrations": "calculated", "desorption": {"log10_prefactor_per_second_at_250_C": 18.3, "log10_rate_constant_per_second": {"r²SCAN+rVV10": [-6.5, -1.8, 1.4], "rev-vdW-DF2": [-3.0, 1.1, 3.8], "optB88-vdW": [-2.5, 1.5, 4.2], "spread": [4.0, 3.3, 2.8]}}}, "fastest_reaction_by_r²SCAN+rVV10_at_250_C": {"equation": "BuSH → SBu* + H*, by S–H scission", "doubts": ["Some of these results are doubtful; see the notes after them."], "sort": "scission of its S–H bond", "bader_charge_of_the_gas's_atoms_at_its_end_e": -1.09, "vibrations": "calculated", "notes_on_the_results": {"doubts": ["No barrier was found on the path to its product, so its rate is an upper limit."]}}, "other_reactions": [{"equation": "BuSH → C₄H₉* + S* + H*, in which further bonds part too", "doubts": ["Some of these results are doubtful; see the notes after them."], "notes_on_the_results": {"doubts": ["Bonds other than its own changed too, and the energies include that.", "A path with a saddle 0.62 eV lower was passed over, for its poorer product or its other stages.", "Its reaction energy is that of a lower form of the product, to which no way was calculated."]}}]}, "SiO₂": {"whole_molecule": {"held_by": "2 hydrogen bonds between its S and the face's H", "shortest_distances_Å": {"its S to the face's H": 2.17}, "bader_charge_of_the_bound_molecule_e": 0.09, "binding_energy_eV": {"r²SCAN+rVV10": -0.94, "rev-vdW-DF2": -0.9, "optB88-vdW": -1.14, "HSE06-D3(BJ)": -1.03, "ωB97M-V": -0.94, "spread": "0.24 eV (26%)"}, "vibrations": "calculated", "desorption": {"log10_prefactor_per_second_at_250_C": 17.4, "log10_rate_constant_per_second": {"r²SCAN+rVV10": [7.6, 9.5, 10.8], "rev-vdW-DF2": [8.1, 9.9, 11.1], "optB88-vdW": [5.2, 7.5, 9.1], "HSE06-D3(BJ)": [6.5, 8.6, 10.0], "ωB97M-V": [7.6, 9.5, 10.8], "spread": [2.9, 2.4, 2.0]}}}, "fastest_reaction_by_r²SCAN+rVV10_at_250_C": {"equation": "OH* + BuSH → SBu* + H₂O", "sort": "condensation of its S–H with the face's O–H group", "lengths_at_its_top_Å": {"S–H, parting": 1.68, "Si–O, parting": 1.74, "H–O, forming": 1.16, "Si–S, forming": 2.47}, "desorption_barrier_of_the_by_product_eV": {"r²SCAN+rVV10": 0.2, "rev-vdW-DF2": 0.06, "optB88-vdW": 0.13, "HSE06-D3(BJ)": 0.06, "ωB97M-V": 0.17, "spread": "0.14 eV (70%)"}, "vibrations": "calculated", "log10_prefactor_per_second_at_250_C": 11.9}, "other_reactions": [{"equation": "BuSH → SBu* + H*, by S–H scission, opening one of the face's Si–O bonds", "notes_on_the_results": {"doubts": ["At 250 °C its product mostly falls back.", "A path with a saddle 0.12 eV lower was passed over, for its poorer product or its other stages."]}}]}}, "inhibitor_layers": {"W(110)": {"form": "a layer of C₄H₉S from BuSH, held by S–W bonds (BuSH → C₄H₉S* + ½ H₂)", "molecules_in_the_cell": 9, "molecules_per_nm2": 6.1, "height_Å": 8.1, "bonds_to_the_face": {"S–W": {"for_each_molecule": 2.9, "mean_Å": 2.48}}, "share_of_the_face_hidden_from_above": 0.99, "widest_opening_from_above_Å": 0.4, "widest_opening_with_one_missing_Å": 3.0, "energy_of_adding_the_first_eV": {"r²SCAN+rVV10": -2.84, "rev-vdW-DF2": -2.58, "optB88-vdW": -2.56, "spread": "0.28 eV (10%)"}, "loss_by_heat": {"equation": "C₄H₉S* → C₄H₉* + S*", "doubts": ["Some of these results are doubtful; see the notes after them."], "vibrations": "calculated and estimated", "notes_on_the_results": {"doubts": ["By r²SCAN+rVV10 at 250 °C its product mostly falls back, so its rate of crossing is an upper limit on its decomposing by this path.", "In C₄H₉S* → C₄H₉* + S* nothing was followed to the gas. Its products were reached by no joined path, and may still lie far above their lowest places. So the molecule may decompose nearly as fast as it crosses that top.", "Its reaction energy is that of a lower form of the product, to which no way was calculated.", "The layer is crowded, in that its weakest molecule gains 0.6 eV less than a lone one in r²SCAN+rVV10. Any one molecule's loss can relieve that, so a fast loss may only thin the layer."]}}, "loss_by_H₂O": {"equation": "C₄H₉S* + H₂O → BuSH + OH*", "doubts": ["Some of these results are doubtful; see the notes after them."], "note": "In r²SCAN+rVV10 its top is crossed far faster than this, and the rate is set by the escape of what leaves.", "vibrations": "calculated", "notes_on_the_results": {"doubts": ["This is of H₂O's binding. The face has rearranged under the bound molecule, in that 1 of its W–S bonds parted. The binding includes that, and no barrier to it was searched for.", "The layer is crowded, in that its weakest molecule gains 0.6 eV less than a lone one in r²SCAN+rVV10. Any one molecule's loss can relieve that, so a fast loss may only thin the layer."]}}}, "SiO₂": {"form": "a layer of C₄H₉S from BuSH, held by S–Si bonds, in place of some of the face's OH (BuSH + OH* → C₄H₉S* + H₂O)", "molecules_in_the_cell": 5, "molecules_per_nm2": 3.4, "height_Å": 3.5, "bonds_to_the_face": {"S–Si": {"for_each_molecule": 1.0, "mean_Å": 2.11}}, "share_of_the_face_hidden_from_above": 0.94, "widest_opening_from_above_Å": 1.6, "widest_opening_with_one_missing_Å": 2.4, "face's_protons_left_in_the_cell": {"O–H": 1}, "energy_of_adding_the_first_eV": {"r²SCAN+rVV10": 0.24, "rev-vdW-DF2": 0.19, "optB88-vdW": 0.06, "HSE06-D3(BJ)": 0.06, "ωB97M-V": 0.2, "spread": "0.18 eV (75%)"}, "notes_on_the_results": {"doubts": ["By r²SCAN+rVV10 this form wouldn't be taken up in 100 s at 100 Pa and then stay for a second, between 100 and 300 °C, so the layer may not form.", "At 200 °C, with the inhibitor at 100 Pa and what it gives off at 0.1 Pa, this layer's free energy is about 1.7 eV a cell above that of the clean face, by r²SCAN+rVV10 and a lone molecule's thermal terms. So it would fill only with more of the inhibitor, or less of that gas."]}}}, "precursor_on_a_full_layer": {"W(110)": {"note": "These take the layer as given, though r²SCAN+rVV10 doesn't show it to stay at 150 or 250 or 350 °C.", "cell": "1.48 nm², with 210 atoms in the slab and its layer, 2×2 k-points and a cutoff of 510 eV", "whole_molecule": {"held_by": "no bond or hydrogen bond, going by distances", "shortest_distances_Å": {"its Al to an inhibitor's H": 2.41}, "height_of_its_Al_above_the_undisturbed_layer's_highest_heavy_atom_Å": 3.0, "bader_charge_of_the_bound_molecule_e": 0.0, "binding_energy_eV": {"r²SCAN+rVV10": -0.52, "rev-vdW-DF2": -0.47, "optB88-vdW": -0.68, "spread": "0.21 eV (40%)"}, "vibrations": "estimated", "desorption": {"log10_rate_constant_per_second": {"r²SCAN+rVV10": [12.6, "at once", "at once"], "rev-vdW-DF2": ["at once", "at once", "at once"], "optB88-vdW": [10.8, 12.1, 12.9]}}}}, "SiO₂": "It wasn't calculated, since this layer isn't shown to stay at any of these temperatures, by any of the methods."}, "precursor_on_a_layer_with_one_molecule_missing": {"W(110)": {"note": "These take the layer as given, though r²SCAN+rVV10 doesn't show it to stay at 150 or 250 or 350 °C.", "cell": "1.48 nm², with 196 atoms in the slab and its layer, 2×2 k-points and a cutoff of 510 eV", "not_searched": ["The products of scission of its Al–Et bond didn't keep their bonds as DFT relaxed them."], "whole_molecule": {"held_by": "no bond or hydrogen bond, going by distances", "shortest_distances_Å": {"its Al to an inhibitor's H": 2.45}, "height_of_its_Al_above_the_undisturbed_layer's_highest_heavy_atom_Å": 2.2, "bader_charge_of_the_bound_molecule_e": 0.01, "binding_energy_eV": {"r²SCAN+rVV10": -0.6, "rev-vdW-DF2": -0.51, "optB88-vdW": -0.74, "spread": "0.23 eV (38%)"}, "vibrations": "estimated", "desorption": {"log10_prefactor_per_second_at_250_C": 17.5, "log10_rate_constant_per_second": {"r²SCAN+rVV10": [11.7, 12.8, "at once"], "rev-vdW-DF2": [12.8, "at once", "at once"], "optB88-vdW": [10.0, 11.5, 12.4], "spread": [2.8, null, null]}}}, "notes_on_the_results": {"doubts": ["The search met a form of the layer that lies 0.20 eV below the one that it was given, and its energies count from that."]}}, "SiO₂": "It wasn't calculated, since this layer isn't shown to stay at any of these temperatures, by any of the methods."}, "comparison": {"about": "These are calculated steps on ideal slabs, and no forecast of whether or where a film grows, even where the methods agree. A rule that we built on such steps called 22 of 50 published cases of selective deposition rightly (44%), where always saying “no selectivity” gets 25. What follows comes from the same states as the rates above. The precursor's uptake is how often an empty site gains it for at least a second. Where the bound molecule stays that long, every collision is assumed to count, less any that a calculated saddle before that state turns back. Otherwise it's the collisions times the chance of its likeliest reaction that leaves its central atom there. It has a range where a product can fall back or carry that atom off, or where the whole molecule, if it ignored its neighbours, would fill most sites but leaves within a second, as the further step that uses that state up takes a second or no time. Where r²SCAN+rVV10 has a by-product leave within that second, its calculated exit is the further step, and gives no range. By our own criterion the inhibitor stays where a lone molecule takes the layer's form within 100 s at 100 Pa, and then can't return to the gas within a second. A form that loses an H to a metal, or an acidic one to a bare metallic nitride's N or a metal's adsorbed O (whose hop to the metal is assumed), stays instead unless it's over 0.2 eV uphill in free energy, with that H adsorbed or gone as H₂ at 0.1 Pa, and always where we lack the H's energy. The layer is then taken to be complete, unless heat removes one of its molecules, or takes one over the top of a scission on a metal (other than a β hydrogen's), within a second, which may only thin it, and the precursor then has no rate. Nor has it where a form that wouldn't last crosses such a top, or loses one of two fragments other than H, sooner than it returns to the gas. Otherwise, where no form stays the surface is taken to be clean, though a few molecules may still break there, and where only another form does, whose layer wasn't calculated, the precursor has no rate. A layer is full by our own cut-off on what a further molecule gains, and a missing molecule's site is as it was before the inhibitor came. Further bonds, cross-links and reactions of a molecule's leftover ligands are left out, and only a few sorts of loss were searched. A form that has given off a by-product is assumed not to return, though on a hydroxylated oxide it might, by taking a neighbouring OH's proton.", "the_inhibitor's_fate": {"W(110)": {"r²SCAN+rVV10": ["thins or decomposes", "thins or decomposes", "thins or decomposes"], "rev-vdW-DF2": ["thins or decomposes", "thins or decomposes", "thins or decomposes"], "optB88-vdW": ["thins or decomposes", "thins or decomposes", "thins or decomposes"]}, "SiO₂": {"r²SCAN+rVV10": ["reacts too slowly to stay", "reacts too slowly to stay", "reacts too slowly to stay"], "rev-vdW-DF2": ["reacts too slowly to stay", "reacts too slowly to stay", "reacts too slowly to stay"], "optB88-vdW": ["reacts too slowly to stay", "reacts too slowly to stay", "reacts too slowly to stay"], "HSE06-D3(BJ)": ["reacts too slowly to stay", "reacts too slowly to stay", "reacts too slowly to stay"], "ωB97M-V": ["reacts too slowly to stay", "reacts too slowly to stay", "reacts too slowly to stay"]}}, "log10_of_the_precursor's_uptake_on_W(110)_over_that_on_SiO₂": {"without the inhibitor": {"r²SCAN+rVV10": [0.0, 0.0, 0.0], "rev-vdW-DF2": [0.0, 0.0, 0.1], "optB88-vdW": [0.0, 0.0, 0.0], "spread": [0.0, 0.0, 0.1]}}, "at_250_C": {"without the inhibitor": "By r²SCAN+rVV10, on W(110) the precursor binds by 2.7 eV and stays, and is assumed to be taken up at every collision, which is an upper limit, as any barrier on its way in is left out. On SiO₂ the precursor is taken up by reacting (O–H* + AlEt₃ → O–AlEt₂* + C₂H₆), at about 10^4 s⁻¹. Its calculated uptake is within tenfold on the two by all 3 methods. It's over 1 s⁻¹ on both by all 3 methods."}}, "run_times": {"about": "Measured hours of all the calculations that this pair draws on, most of which other records share. A card is a GPU.", "programs": ["dft", "dft", "PET-MAD-S 1.6.0", "simple-dftd3 1.7"], "r²SCAN+rVV10": {"core_hours": 1891.66}, "rev-vdW-DF2": {"core_hours": 224.17}, "optB88-vdW": {"core_hours": 238.73}, "HSE06-D3(BJ)": {"core_hours": 8.21, "card_hours": 0.09}, "ωB97M-V": {"core_hours": 36.06, "card_hours": 0.15}, "searches, and other runs": {"core_hours": 624.63, "card_hours": 0.21}}}